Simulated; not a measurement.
{"material": "amorphous In₅₆Sn₂₇Ga₁₇ oxide", "family": "amorphous oxide semiconductors", "design": {"base": "In", "second": "Sn", "second_percent": 27, "third": "Ga", "third_percent": 17, "fourth": null, "fourth_percent": 0}, "nominal_atomic_percent": {"Ga": 6.45, "In": 21.25, "O": 62.05, "Sn": 10.25}, "method": "One cell of this glass, which learned potentials quenched from the melt and DFT then relaxed. One cell's values scatter about the glass's. Springs kept the hot anions from pairing. So fast a quench leaves more disorder than a real glass has, and the composition may really crystallise or unmix. VASP then calculated the cells in r²SCAN+rVV10 at one k-point, without spin. A cell counts as relaxed if no force is over 0.15 eV/Å. A learned potential proposes how the ions follow a strain or a field, and directions in which it slides are pinned. That can leave one cell's modulus a fifth too high. The moduli are Voigt's averages, an upper bound. Neighbours are counted within 1.32 times the cation's usual distance to its three nearest anions, and their means are over the cations. The mean bond length averages each kind of bond's median. The formation energy is from the elements' crystals and molecules, whose runs had their own cutoff and k-meshes, with no correction. The electrons' responses are plain r²SCAN's. ε∞ is from our DFT code, by perturbation theory on a 3×3×3 mesh, with the cells as VASP had relaxed them. The ions' part of κ is VASP's, with Born charges from a finite field at one k-point. The spectrum is VASP's, of independent electrons on a 3×3×3 mesh, with the empty bands raised by HSE06's shift. Tauc's line is fitted where α is 30,000 to 200,000 per cm, and no gap is given where it ends well below the cells' lowest transitions. The index is at 633 nm, from our DFT code's ε∞, with that spectrum's dispersion.", "check_against_measurements": {"summary": "Against measurements on dense films and bulk glasses of oxides and oxynitrides, this method's mean error, and its root-mean-square error in a change, were: density 1% low and 5% (45 cases); Young's modulus 18% low and 21% (29 cases); index 1% high and 3% (34 cases); dielectric constant κ 3% low and 37% (76 cases); Tauc gap 13% low and 23% (31 cases, and 1 with no value). Over amorphous materials of all sorts, they were 1% high and 2% for 50 bond lengths, and 1% high and 13% for 53 coordination numbers. No formation energy or thermal conductivity was compared. Those cases had ε∞ from VASP's finite field at one k-point, so the index and κ with our DFT code's ε∞ haven't been compared with measurements.", "properties": {"density": {"bar": "met", "least_change_taken_as_resolved": "12%"}, "Young's modulus": {"bar": "missed, with an error in a change of 21% (23% among films), against a bar of 11% and 64% for predicting no change", "least_change_taken_as_resolved": "26%"}, "refractive index": {"bar": "missed, with an error in a change of 4.1% among films, against a bar of 3.5% and 19% for predicting no change", "least_change_taken_as_resolved": "7%"}, "dielectric constant κ": {"bar": "missed, with an error in a change of 37% (45% among films), against a bar of 15% and 90% for predicting no change", "least_change_taken_as_resolved": "57%"}, "mean bond length": {"bar": "missed, with an error in a change of 2.7% among films, against a bar of 2% and 22% for predicting no change", "least_change_taken_as_resolved": "4%"}, "mean coordination number": {"bar": "missed, with an error in a change of 13% (15% among films), against a bar of 10% and 69% for predicting no change", "least_change_taken_as_resolved": "17%"}}}, "atoms_in_the_cell": {"Ga": 7, "In": 21, "O": 62, "Sn": 10}, "density_g_per_cm3": 6.787, "youngs_modulus_gpa": 128.669, "mean_coordination": 5.711, "mean_bond_length_angstrom": 2.102, "formation_energy_ev_per_atom": -1.835, "static_dielectric_constant": 17.174, "refractive_index": 2.167, "bulk_modulus_gpa": 117.879, "shear_modulus_gpa": 48.809, "electronic_dielectric_constant": 4.434, "hse06_gap_between_levels_at_gamma_ev": 2.262, "failures": [], "structure_from_the_learned_potential": {"cubic_cell_side_angstrom": 10.746, "positions_angstrom": {"Ga": [[4.46, 4.013, 9.054], [0.7, 8.866, 0.925], [5.971, 10.113, 4.403], [9.753, 3.651, 10.643], [3.657, 4.671, 5.907], [8.884, 2.677, 7.593], [6.914, 2.23, 10.151]], "In": [[8.601, 1.618, 4.772], [4.045, 7.592, 5.009], [7.18, 5.57, 10.601], [8.533, 0.257, 1.838], [3.616, 9.937, 2.385], [9.239, 7.632, 5.437], [2.79, 1.851, 4.769], [7.998, 3.706, 2.429], [1.245, 3.254, 7.919], [9.507, 5.617, 7.968], [7.082, 4.83, 5.246], [1.608, 2.491, 1.882], [2.069, 7.033, 2.73], [9.081, 8.381, 9.712], [7.769, 10.572, 7.499], [1.61, 5.492, 10.472], [5.462, 1.779, 2.066], [6.722, 7.937, 2.267], [1.469, 7.093, 7.496], [5.5, 2.076, 6.514], [3.172, 1.384, 9.912]], "O": [[6.676, 3.482, 0.739], [3.664, 10.156, 9.39], [4.318, 0.497, 0.829], [2.06, 0.577, 2.964], [7.463, 9.574, 9.361], [4.722, 0.569, 3.649], [9.108, 3.789, 4.229], [0.037, 8.553, 2.675], [5.714, 0.197, 8.055], [5.003, 8.131, 8.408], [0.11, 6.269, 5.827], [10.471, 9.28, 5.556], [1.95, 3.822, 6.069], [6.834, 0.682, 0.506], [7.854, 1.673, 8.723], [5.922, 6.168, 1.468], [9.418, 1.051, 6.636], [0.745, 5.228, 8.588], [10.311, 2.656, 9.069], [10.237, 7.591, 8.162], [10.048, 9.96, 0.416], [5.127, 2.372, 9.571], [3.688, 1.047, 6.569], [4.361, 3.241, 4.876], [4.763, 3.985, 7.278], [2.096, 9.16, 7.155], [8.499, 4.338, 9.394], [2.471, 8.628, 1.186], [9.358, 1.922, 0.612], [8.959, 4.999, 1.168], [8.129, 6.081, 6.482], [1.461, 1.09, 0.347], [6.867, 0.564, 5.557], [7.732, 8.705, 6.509], [0.658, 3.95, 0.692], [5.009, 9.216, 5.866], [3.06, 6.373, 6.388], [6.282, 4.396, 3.411], [3.818, 3.164, 1.893], [8.362, 6.911, 3.61], [5.341, 8.591, 0.493], [0.439, 5.77, 3.112], [7.667, 6.828, 8.969], [7.338, 9.754, 3.075], [3.527, 5.842, 3.792], [3.235, 6.013, 1.08], [5.031, 8.548, 3.352], [2.384, 8.722, 3.997], [7.425, 1.801, 2.959], [10.104, 3.805, 6.746], [5.664, 6.343, 5.809], [1.437, 1.087, 8.371], [8.302, 7.597, 0.856], [9.886, 0.568, 3.409], [10.02, 10.216, 8.604], [2.725, 3.521, 9.479], [5.185, 5.557, 9.704], [0.208, 7.086, 0.472], [1.255, 3.11, 3.772], [7.401, 3.058, 6.329], [2.507, 7.058, 9.394], [1.194, 0.673, 5.429]], "Sn": [[0.521, 10.508, 7.044], [0.694, 10.096, 3.954], [9.694, 6.714, 2.09], [3.982, 9.957, 7.414], [4.603, 4.944, 2.365], [6.546, 7.329, 7.352], [5.666, 10.196, 10.05], [4.235, 7.271, 10.247], [10.573, 0.87, 9.962], [0.253, 4.478, 4.874]]}}, "structure_relaxed_by_dft": {"cubic_cell_side_angstrom": 10.751, "positions_angstrom": {"Ga": [[4.466, 4.028, 9.062], [0.705, 8.868, 0.919], [5.974, 10.117, 4.415], [9.762, 3.665, 10.647], [3.672, 4.688, 5.893], [8.893, 2.682, 7.604], [6.925, 2.231, 10.157]], "In": [[8.605, 1.621, 4.778], [4.04, 7.603, 5.012], [7.177, 5.572, 10.603], [8.538, 0.254, 1.843], [3.618, 9.938, 2.384], [9.242, 7.634, 5.437], [2.799, 1.85, 4.768], [8.009, 3.703, 2.425], [1.255, 3.262, 7.914], [9.504, 5.62, 7.968], [7.082, 4.824, 5.249], [1.61, 2.483, 1.884], [2.077, 7.02, 2.719], [9.081, 8.389, 9.715], [7.771, 10.574, 7.497], [1.622, 5.48, 10.471], [5.46, 1.782, 2.085], [6.727, 7.941, 2.274], [1.457, 7.097, 7.498], [5.502, 2.082, 6.53], [3.17, 1.384, 9.916]], "O": [[6.672, 3.493, 0.74], [3.666, 10.155, 9.402], [4.319, 0.505, 0.83], [2.051, 0.567, 2.947], [7.451, 9.558, 9.351], [4.712, 0.568, 3.659], [9.11, 3.793, 4.229], [0.025, 8.565, 2.671], [5.715, 0.211, 8.066], [5.002, 8.137, 8.41], [0.106, 6.272, 5.834], [10.48, 9.279, 5.561], [1.962, 3.835, 6.064], [6.847, 0.673, 0.51], [7.889, 1.645, 8.748], [5.942, 6.17, 1.477], [9.434, 1.051, 6.638], [0.731, 5.225, 8.6], [10.329, 2.666, 9.076], [10.234, 7.599, 8.163], [10.051, 9.97, 0.412], [5.133, 2.375, 9.566], [3.688, 1.049, 6.573], [4.382, 3.231, 4.881], [4.774, 4.005, 7.282], [2.093, 9.167, 7.173], [8.481, 4.321, 9.385], [2.485, 8.629, 1.168], [9.357, 1.933, 0.619], [8.961, 5.011, 1.163], [8.131, 6.082, 6.478], [1.455, 1.095, 0.337], [6.875, 0.573, 5.565], [7.724, 8.708, 6.504], [0.663, 3.954, 0.707], [5.012, 9.22, 5.876], [3.057, 6.39, 6.394], [6.29, 4.391, 3.407], [3.817, 3.166, 1.9], [8.36, 6.91, 3.61], [5.347, 8.596, 0.495], [0.432, 5.782, 3.13], [7.67, 6.823, 8.972], [7.344, 9.759, 3.084], [3.537, 5.831, 3.805], [3.244, 6.01, 1.083], [5.029, 8.546, 3.354], [2.379, 8.718, 3.99], [7.431, 1.798, 2.96], [10.115, 3.81, 6.741], [5.656, 6.338, 5.81], [1.441, 1.089, 8.372], [8.311, 7.618, 0.859], [9.887, 0.56, 3.417], [10.025, 10.22, 8.609], [2.725, 3.532, 9.49], [5.185, 5.581, 9.711], [0.222, 7.077, 0.482], [1.253, 3.109, 3.772], [7.404, 3.065, 6.356], [2.499, 7.057, 9.392], [1.206, 0.666, 5.427]], "Sn": [[0.521, 10.514, 7.044], [0.692, 10.098, 3.952], [9.698, 6.722, 2.093], [3.981, 9.97, 7.419], [4.614, 4.947, 2.362], [6.544, 7.328, 7.355], [5.673, 10.207, 10.06], [4.222, 7.299, 10.243], [10.568, 0.877, 9.963], [0.254, 4.479, 4.876]]}}, "run_times": ["r²SCAN response to a field in our DFT code, 4 runs (100 to 103 atoms): 29 to 30 s each on one H100."]}